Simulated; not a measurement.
{"formula": "MgAu2Zn", "space_group": "I-4m2", "property": "Bader charges", "method": {"name": "r²SCAN, with Bader's analysis of the density", "program": "our DFT code", "known_error": "In our tests on over 100 crystals, our DFT code's and VASP's mean charges of an element differed by 0.01 e in the median, and by about 0.3 e at most, in perchlorates, where our DFT code's match a calculation with all the electrons."}, "notes": ["Sites are numbered by element in the order of the structure's list, and are given only where an element's atoms differ by 0.05 e or more.", "A Bader charge is not an oxidation state: in a salt it's usually smaller, and in an alloy it also counts how the atoms share the space.", "Our own script averages the atoms' charges, and gives any maximum of the density on a bond between two like atoms of a non-metal or metalloid to those atoms.", "Electrons between the atoms, as in an electride, count as an atom's unless the density has a maximum there.", "The values leave out spin–orbit coupling."], "caution": "The crystal's structure or ground state is in some doubt; see the notes after the results.", "values": {"mean_charges_e": {"Mg": 1.63, "Au": -0.98, "Zn": 0.33}, "charges_of_unlike_sites_e": {"Au1": -1.03, "Au2": -0.93}, "mean_basin_volumes_Å3": {"Mg": 5.5, "Au": 23.2, "Zn": 13.7}}, "structure": {"cell": {"a": 3.914, "c": 8.559}, "sites": [["Mg", "2a", 0, 0, 0], ["Au", "2b", 0, 0, 0.5], ["Au", "2c", 0, 0.5, 0.25], ["Zn", "2d", 0, 0.5, 0.75]], "relaxed_in": "r²SCAN", "starting_structure": "a calculated one from the Alexandria database"}, "ground_state": {"method": "r²SCAN", "program": "our DFT code", "energy_above_hull_meV_per_atom": 22, "magnetic_order": "none"}, "notes_on_the_results": {"notes": ["The remaining notes are on the crystal's structure and ground state.", "The crystal lies 22 meV per atom above another structure of this formula, one from OQMD in space group P6_3/mmc."]}, "run_times": {"this_property": ["Our DFT code, r²SCAN single point with Bader charges (4 atoms, 3,200 k-points): 37 s on 4 vCPUs (Intel Xeon)."]}}